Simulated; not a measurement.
{"formula": "BaCaCuAl", "space_group": "R3m", "property": "magnetic ground state among collinear orders", "method": {"name": "r²SCAN+rVV10", "program": "dft", "known_error": "On metals with no moment on V to Ni or in an f shell in our tests, it told rightly whether a magnet has a net moment or is an antiferromagnet in 4 of 7, gave moments to 7 of 18 that have no magnetic order, and made weak magnets' moments several times too large. Its competing phases and elements may have used any of our builds. Put on one zero, their energies agreed within 0.13 meV per atom in nine of ten, but about one magnetic run in fifty ended in another state."}, "notes": ["The moments are spins alone, and a site's is that within a sphere whose radius is about 0.4 of its atom's shortest bond.", "The polarisation is averaged over about 0.1 eV."], "caution": "Some of these results are doubtful; see the notes after them.", "structure": {"cell": {"a": 4.349, "c": 23.968}, "sites": [["Ba", "3a", 0, 0, 0], ["Ca", "3a", 0, 0, 0.1774], ["Cu", "3a", 0, 0, 0.4342], ["Al", "3a", 0, 0, 0.7651]], "relaxed_in": "r²SCAN+rVV10", "starting_structure": "a calculated one from the Alexandria database"}, "values": {"magnetic_order": "ferromagnetic", "kind_of_order_is_decided_in_this_method": false, "net_moment_μB_per_formula_unit": 0.6, "magnetisation_T": 0.054, "site_moments_μB": {"Ba": 0.1}, "spin_polarisation_at_fermi_level_percent": 35, "list_of_orders": [{"order": "parallel spins", "energy_meV_per_magnetic_atom": 0}, {"order": "no moments", "energy_meV_per_magnetic_atom": 18.5}]}, "ground_state": {"method": "r²SCAN+rVV10", "program": "dft", "energy_above_hull_meV_per_atom": 96}, "notes_on_the_results": {"notes": ["By their coarse meshes of k-points, the list's energies can be several meV off.", "The magnetic order is undecided, since no order with opposed spins was tried. The values are for parallel spins. DFT often gives a metal weak moments that the real one lacks, so this one's may not be real.", "This is the lowest state found from two collinear starts. The list's distances and energies, per Ba, are from rougher runs with fewer k-points, on the structure relaxed from parallel spins. With the two compared states relaxed and with the full k-points, the best other state lies 13.6 meV per Ba higher. Most of the moment lies outside the spheres of the atoms that count as magnetic, so these energies aren't couplings between those atoms' spins."]}}